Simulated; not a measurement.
{"formula": "Sc3Pd4Ge4", "space_group": "Immm", "property": "orbital make-up of the electronic states", "method": {"name": "r²SCAN, with Löwdin's projections of the states", "program": "our DFT code", "known_error": "In our tests on 61 crystals, our DFT code and VASP agreed within 0.05 eV on a centre and 1 point on a share nine times in ten, but another choice of orbitals often changes a share by 10 to 60% of itself, and typically moves a centre by 0.1 eV, or by 0.3 for an early metal's d and 0.7 for a metal's p."}, "notes": ["Our DFT code projects the states on free atoms' orbitals, made orthogonal by Löwdin's method, and our own script averages over energy, so counts and shares are approximate.", "A shell's centre is the mean energy of the middle 80% of its filled states, over all its element's atoms, and its marks are the means around their 10% and 90% points. Its count includes its share of the bonds, so a formally empty shell has one too.", "Energies are from the Fermi level, and states are counted down to −12 eV, or −17 for Sc 3d, Ge 4s and Ge 4p. A shell may have gaps between its marks, so its centre is a mean and needn't be a level. Weight in a distant band can pull a mark far out, and the centre too.", "Densities of states are of both spins, and are converged to about 5%, except beside narrow peaks and in dips. Those at the Fermi level are averaged over about 0.1 eV, so beside a steep edge they take in its tail.", "The rest of the states lies in shells that aren't named, such as most elements' outer s, or in no orbital, as between the atoms. Most metals' empty p shells aren't projected on, so their neighbours' counts and shares take in part of that weight.", "The d shell of Sc is wide enough to take in part of the neighbours' states, so its weight in the filled states and at the Fermi level can be too high."], "structure": {"cell": {"a": 4.007, "b": 6.991, "c": 13.428}, "sites": [["Sc", "2a", 0, 0, 0], ["Sc", "4j", 0.5, 0, 0.3769], ["Pd", "8l", 0, 0.2983, 0.3255], ["Ge", "4h", 0, 0.1865, 0.5], ["Ge", "4i", 0, 0, 0.22]], "relaxed_in": "r²SCAN", "starting_structure": "a calculated one from the Alexandria database"}, "values": {"filled_shells": {"Sc 3d": {"electrons_per_atom": 1.8, "centre_eV": -2.12, "lower_mark_eV": -6.5, "upper_mark_eV": -0.3}, "Pd 4d": {"electrons_per_atom": 9.2, "centre_eV": -3.83, "lower_mark_eV": -5.4, "upper_mark_eV": -2.1}, "Ge 4s": {"electrons_per_atom": 1.4, "centre_eV": -9.23, "lower_mark_eV": -10.6, "upper_mark_eV": -3.8}, "Ge 4p": {"electrons_per_atom": 3.1, "centre_eV": -3.34, "lower_mark_eV": -5.9, "upper_mark_eV": -0.7}}, "states_at_the_fermi_level_per_eV_per_atom": 0.55, "mean_states_per_eV_per_atom_in_ranges_from_the_fermi_level": {"−1.5 to 0 eV": 0.49, "−0.3 to 0 eV": 0.4, "0 to 0.3 eV": 0.58, "0 to 1.5 eV": 0.5}, "shares_at_the_fermi_level_percent": {"Sc 3d": 41, "Ge 4p": 30, "Pd 4d": 23, "Ge 4s": 1, "the rest": 5}, "states_at_the_fermi_level_per_eV_per_atom_of_its_element": {"Sc 3d": 0.83, "Pd 4d": 0.34, "Ge 4s": 0.019, "Ge 4p": 0.45}}, "ground_state": {"method": "r²SCAN", "program": "our DFT code", "energy_above_hull_meV_per_atom": 9, "magnetic_order": "none"}, "notes_on_the_results": {"notes": ["Within 1.5 eV of the Fermi level the density of states, per eV and atom and averaged over about 0.1 eV, is highest (0.87) at +1.35 eV. Within 1.5 eV of the Fermi level it is lowest (0.28) at +0.95 eV."]}, "run_times": {"this_property": ["Our DFT code, r²SCAN single point with density of states (11 atoms, 9×9×9 k-mesh, 17×17×17 k-mesh for the density of states): 70 s on 16 vCPUs (AMD EPYC)."]}}